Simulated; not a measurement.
{"material": "NiAl(110) on BN(110) (zinc blende structure)", "family": "metal films on covalent crystals", "design": {"metal": "NiAl(110)", "substrate": "cBN(110)"}, "interface": "NiAl(110) on BN(110) (zinc blende structure)", "metal_structure": "caesium chloride", "model": "A clean film on a clean face, at 0 K. It is strained to a common cell with at least six of its atoms to a layer, and never to a smaller one or a multiple of that, even where the two lattices match, so it usually meets the face at many different sites. The work of adhesion is the work to part them, or twice the metal's surface energy if that is less. The contact angle follows from it by the Young–Dupré equation.", "method": "r²SCAN+rVV10 with PAW at 450 eV, in the DFT code. The learned potential PET-MAD searched for the face's reconstruction and the film's placing, and DFT relaxed the lowest that it found, with the ceramic's lower half held and the film's outer layers rigid. There is no dipole correction. Each material's crystal and surface energy, and an insulator's band edges, were calculated once beforehand, and aren't among this design's timed runs.", "check_against_measurements": {"summary": "This method failed its check. The work of adhesion was compared with published wetting, mostly read at second hand. Nearly all is of liquid drops, whose works were divided by 0.78, the median ratio of the liquids' measured tensions to the calculated surface energies. On 27 pairs, changes were 0.65 J/m² off, where 0.45 was allowed and predicting none gives 0.61, and the values were 0.7 J/m² too high on average, perhaps because the measured faces were oxidised. Changes of metal on one crystal were 0.44 off, against 0.70, and changes of crystal 0.92, against 0.36. The angle was not scored, and the height and the barrier are unchecked. Only six of the listed crystals were compared, and no film of Sb, Bi or a compound.", "properties": {}}, "known_limit": "The work to part is the strained film's, while the metal's surface energy is the unstrained one. The contact angle, the cap on the work of adhesion and any interface energy therefore mix the two, and may be biased where the strain changes the film's area by over 5%, as it does in this cell. The size of that bias wasn't calculated.", "warnings": ["The film is perfectly ordered, and none of its elements is let gather at a face. Its contact angle is only formal."], "work_of_adhesion_J_per_m2": 1.42, "work_to_part_J_per_m2": 1.42, "work_to_part_before_sides_relax_J_per_m2": 2.59, "work_to_part_by_PET_MAD_J_per_m2": 0.8, "given_back_as_sides_relax_J_per_m2": {"film": 0.25, "ceramic": 0.93}, "contact_angle_degrees": 107, "metal_surface_energy_J_per_m2": 2.0, "ceramic_surface_energy_mean_of_both_faces_J_per_m2": 3.31, "first_layer_above_highest_ceramic_atom_angstrom": 1.88, "first_layer_to_nearest_ceramic_atom": {"Al–B": {"least_angstrom": 2.2, "mean_angstrom": 2.38, "film_atoms": 3, "film_atoms_near_the_least": 3, "near_means_within_angstrom": 0.35}, "Al–N": {"least_angstrom": 1.95, "mean_angstrom": 2.26, "film_atoms": 3, "film_atoms_near_the_least": 2, "near_means_within_angstrom": 0.35}, "Ni–B": {"least_angstrom": 2.26, "mean_angstrom": 2.41, "film_atoms": 3, "film_atoms_near_the_least": 2, "near_means_within_angstrom": 0.35}, "Ni–N": {"least_angstrom": 1.96, "mean_angstrom": 2.27, "film_atoms": 3, "film_atoms_near_the_least": 2, "near_means_within_angstrom": 0.35}}, "in_the_top_angstrom_of_a_cell_of_the_bare_face": "1 N and 1 B", "area_angstrom2": 36.8, "film_principal_strains": [0.0307, 0.0307], "angle_as_laid_between_film_shortest_in_plane_bond_and_face_shortest_repeat_degrees": 0.0, "k_mesh": [5, 4, 1], "electron_barrier_with_HSE06_edges_eV": 3.09, "ceramic_HSE06_gap_on_its_mesh_eV": 5.8, "barrier_range_over_the_middle_atoms_eV": 0.26, "barrier_definition": "The bulk's HSE06 conduction edge, lined up on the electrostatic potential at the slab's middle atoms, less the slab's r²SCAN+rVV10 Fermi level. The range is the span of those atoms' line-ups. That span is between single sites of a thin, relaxed slab, and isn't the mean's error. In 173 test designs the innermost atoms alone moved the mean by at most about 0.25 eV.", "bulk_HSE06_and_r2SCAN_edges_seconds_on_16_CPUs": 7, "crystals": ["NiAl is indexed in Pm-3m, with a = 2.857 Å, as DFT relaxed it. It started from the Crystallography Open Database's entry 9008802, which PET-MAD relaxed first."], "structure_relaxed_by_PET_MAD": {"cell_angstrom": [[5.101, 0.0, 0.0], [0.0, 7.213, 0.0], [0.0, 0.0, 26.535]], "elements": ["B", "B", "B", "B", "N", "N", "N", "N", "B", "B", "B", "B", "N", "N", "N", "N", "B", "B", "B", "B", "N", "N", "N", "N", "B", "B", "B", "B", "N", "N", "N", "N", "B", "B", "B", "B", "N", "N", "N", "N", "B", "B", "B", "B", "N", "N", "N", "N", "B", "B", "B", "B", "N", "N", "N", "N", "Al", "Al", "Al", "Ni", "Ni", "Ni", "Al", "Al", "Al", "Ni", "Ni", "Ni", "Al", "Al", "Al", "Ni", "Ni", "Ni", "Al", "Al", "Al", "Ni", "Ni", "Ni"], "positions_angstrom": [[1.276, 1.615, 5.712], [1.276, 5.222, 5.712], [3.826, 1.615, 5.712], [3.826, 5.222, 5.712], [0.0, 0.953, 5.5], [0.0, 4.559, 5.5], [2.551, 0.953, 5.5], [2.551, 4.559, 5.5], [0.0, 7.201, 6.72], [0.0, 3.594, 6.72], [2.55, 7.201, 6.72], [2.55, 3.594, 6.72], [1.275, 2.718, 6.745], [1.275, 6.325, 6.745], [3.826, 2.718, 6.745], [3.826, 6.325, 6.745], [1.275, 1.793, 8.065], [1.275, 5.4, 8.065], [3.826, 1.793, 8.065], [3.826, 5.4, 8.065], [0.0, 0.895, 8.053], [0.0, 4.502, 8.053], [2.55, 0.895, 8.053], [2.55, 4.502, 8.053], [0.0, 0.0, 9.327], [0.0, 3.607, 9.327], [2.55, 0.0, 9.327], [2.55, 3.607, 9.327], [1.275, 2.705, 9.327], [1.275, 6.312, 9.327], [3.825, 2.705, 9.327], [3.825, 6.312, 9.327], [1.276, 1.792, 10.579], [1.276, 5.41, 10.6], [3.826, 1.796, 10.587], [3.822, 5.411, 10.596], [0.0, 0.891, 10.61], [-0.0, 4.518, 10.602], [2.551, 0.894, 10.612], [2.548, 4.515, 10.606], [-0.006, 7.178, 11.902], [0.003, 3.613, 11.862], [2.548, 7.194, 11.904], [2.554, 3.61, 11.879], [1.271, 2.734, 11.868], [1.279, 6.318, 11.931], [3.825, 2.737, 11.873], [3.824, 6.314, 11.914], [1.237, 1.708, 12.944], [1.304, 5.312, 13.122], [3.821, 1.736, 13.0], [3.839, 5.298, 13.096], [-0.024, 0.973, 13.086], [0.032, 4.488, 13.12], [2.526, 0.986, 13.119], [2.573, 4.489, 13.14], [4.007, 6.24, 15.162], [5.405, 3.847, 14.954], [7.461, 8.425, 15.069], [6.521, 6.104, 15.261], [2.763, 3.667, 15.0], [4.991, 8.673, 14.984], [5.62, 7.396, 17.061], [7.374, 4.907, 17.065], [3.913, 9.774, 16.971], [4.814, 4.95, 17.063], [6.449, 9.772, 16.923], [3.076, 7.335, 17.077], [3.939, 6.153, 19.015], [5.639, 3.749, 19.015], [7.339, 8.557, 19.015], [6.489, 6.153, 19.015], [3.089, 3.749, 19.015], [4.789, 8.557, 19.015], [5.639, 7.355, 21.035], [7.339, 4.951, 21.035], [3.939, 9.76, 21.035], [4.789, 4.951, 21.035], [6.489, 9.76, 21.035], [3.089, 7.355, 21.035]]}, "structure_relaxed_by_DFT": {"cell_angstrom": [[5.101, 0.0, 0.0], [0.0, 7.213, 0.0], [0.0, 0.0, 26.535]], "elements": ["B", "B", "B", "B", "N", "N", "N", "N", "B", "B", "B", "B", "N", "N", "N", "N", "B", "B", "B", "B", "N", "N", "N", "N", "B", "B", "B", "B", "N", "N", "N", "N", "B", "B", "B", "B", "N", "N", "N", "N", "B", "B", "B", "B", "N", "N", "N", "N", "B", "B", "B", "B", "N", "N", "N", "N", "Al", "Al", "Al", "Ni", "Ni", "Ni", "Al", "Al", "Al", "Ni", "Ni", "Ni", "Al", "Al", "Al", "Ni", "Ni", "Ni", "Al", "Al", "Al", "Ni", "Ni", "Ni"], "positions_angstrom": [[1.276, 1.615, 5.712], [1.276, 5.222, 5.712], [3.826, 1.615, 5.712], [3.826, 5.222, 5.712], [0.0, 0.953, 5.5], [0.0, 4.559, 5.5], [2.551, 0.953, 5.5], [2.551, 4.559, 5.5], [0.0, 7.201, 6.72], [0.0, 3.594, 6.72], [2.55, 7.201, 6.72], [2.55, 3.594, 6.72], [1.275, 2.718, 6.745], [1.275, 6.325, 6.745], [3.826, 2.718, 6.745], [3.826, 6.325, 6.745], [1.275, 1.793, 8.065], [1.275, 5.4, 8.065], [3.826, 1.793, 8.065], [3.826, 5.4, 8.065], [0.0, 0.895, 8.053], [0.0, 4.502, 8.053], [2.55, 0.895, 8.053], [2.55, 4.502, 8.053], [0.0, 0.0, 9.327], [0.0, 3.607, 9.327], [2.55, 0.0, 9.327], [2.55, 3.607, 9.327], [1.275, 2.705, 9.327], [1.275, 6.312, 9.327], [3.825, 2.705, 9.327], [3.825, 6.312, 9.327], [1.273, 1.788, 10.586], [1.275, 5.406, 10.61], [3.826, 1.791, 10.594], [3.821, 5.41, 10.611], [-0.001, 0.889, 10.607], [-0.002, 4.515, 10.599], [2.549, 0.892, 10.608], [2.547, 4.513, 10.6], [-0.012, 7.172, 11.917], [0.001, 3.613, 11.872], [2.548, 7.187, 11.914], [2.552, 3.608, 11.881], [1.269, 2.728, 11.859], [1.278, 6.312, 11.931], [3.822, 2.733, 11.866], [3.822, 6.307, 11.911], [1.231, 1.721, 12.957], [1.305, 5.303, 13.137], [3.812, 1.754, 13.007], [3.833, 5.323, 13.166], [-0.031, 0.983, 13.081], [0.034, 4.482, 13.12], [2.522, 0.987, 13.118], [2.569, 4.474, 13.127], [4.102, 6.239, 15.144], [5.487, 3.826, 14.927], [7.497, 8.44, 15.055], [6.631, 6.086, 15.241], [2.842, 3.658, 14.948], [5.015, 8.664, 14.979], [5.704, 7.392, 17.022], [7.461, 4.882, 17.038], [3.971, 9.768, 16.945], [4.9, 4.938, 17.049], [6.501, 9.776, 16.919], [3.156, 7.321, 17.044], [4.004, 6.138, 18.974], [5.704, 3.734, 18.974], [7.405, 8.543, 18.974], [6.555, 6.138, 18.974], [3.154, 3.734, 18.974], [4.854, 8.543, 18.974], [5.705, 7.341, 20.994], [7.405, 4.936, 20.994], [4.004, 9.745, 20.994], [4.854, 4.936, 20.994], [6.555, 9.745, 20.994], [3.154, 7.341, 20.994]]}, "run_times": ["search of a film's placings with PET-MAD (80 atoms): 62 s on 16 vCPUs (Intel Xeon).", "r²SCAN+rVV10 relaxation of a slab, 5 runs (24 to 80 atoms): 26 to 300 s each on 16 vCPUs (AMD EPYC, Intel Xeon).", "r²SCAN+rVV10 levels of a slab (80 atoms): 58 s on 16 vCPUs (AMD EPYC)."]}